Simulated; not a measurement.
{"formula": "KIO4", "space_group": "I4_1/a", "property": "the electronic and static permittivities, Born charges and optical vibrations at Γ", "method": {"name": "the dielectric response, starting from the crystal as relaxed in revPBE+D3", "program": "our DFT code", "run_in": "revPBE+D3", "as_run": ["Our DFT code calculated the response to a field and the vibrations at Γ by perturbation theory in revPBE+D3, for the relaxed crystal."], "by_quantity": ["birefringence: revPBE+D3, of the electrons alone, at long wavelengths; in size", "refractive index: revPBE+D3, of the electrons alone, at long wavelengths"], "in_general": "Perturbation theory gives the electronic permittivity and, except in most magnets, the Born charges. Where it can't take the ground state's functional, another stands in. Harmonic vibrations give the ions' part. Against measurements, r²SCAN's electronic permittivity was typically 5% off (HSE06's 2%), at worst 31% high or 66% low, and the top frequency 3%. Across 120 crystals, r²SCAN's static permittivity was typically 4% off below 20, and 21% above. Our DFT code gives the electrons' response and force constants. A repeat uses VASP. Our own scripts take slopes where runs give only forces or Berry phases, impose symmetry and sum rules, find the modes, and apply Gonze and Lee's formulas."}, "notes": ["Our DFT code calculated the response to a field and the vibrations at Γ by perturbation theory in revPBE+D3, for the relaxed crystal."], "values": {"electronic_permittivity": 2.68, "static_permittivity": 6.0, "refractive_index": 1.636, "birefringence": 0.036, "lowest_optical_vibration_at_Γ_in_cm⁻¹": 66, "highest_vibration_at_Γ_without_the_longitudinal_shift_in_cm⁻¹": 817, "highest_vibration_at_Γ_with_the_longitudinal_shift_in_cm⁻¹": 840}, "structure": {"origin_choice": 2, "cell": {"a": 5.814, "c": 12.831}, "sites": [["K", "4a", 0, 0.25, 0.125], ["I", "4b", 0, 0.25, 0.625], ["O", "16f", 0.1291, 0.0285, 0.7033]], "relaxed_in": "revPBE+D3", "starting_structure": "a calculated one from the Materials Project"}, "notes_on_the_results": {"notes": ["Electronic permittivity ε∞, with the ions held: 2.64 in the plane of a and b and 2.75 along c, with a mean of 2.68. Well below the gap and above the vibrations, the mean gives a refractive index of 1.636, and the birefringence is 0.036, with the higher index for a field along c.", "Born charges in e, as means over directions: K +1.34, I +3.24 (principal values +3.04, +3.04 and +3.64), O −1.14 (principal values −1.66, −0.92 and −0.85).", "Static permittivity, with the ions free and the cell held: 6.32 in the plane of a and b and 5.50 along c, with a mean of 6.05. Of the 3.37 that the ions add to the mean, 1.31 comes from the vibration at 88 cm⁻¹ (kinetic energy 78% O and 21% K), 0.67 from that at 130 cm⁻¹ (62% K and 29% O) and 0.45 from that at 119 cm⁻¹ (82% K and 12% I). The polar vibrations' mean frequency, weighted by what each adds and taken over inverse squares, is 116 cm⁻¹.", "Optical vibrations at Γ, without the longitudinal shift, run from 66 to 817 cm⁻¹, and number 33. The lowest one's kinetic energy is 66% I, 22% O and 12% K, and the highest one's 84% O and 16% I. With the field that a long polar wave brings, the highest frequency in any direction is 840 cm⁻¹."]}, "run_times": {"this_calculation": ["Our DFT code, revPBE+D3 DFPT Γ-point phonons, permittivity and Born charges with their ground state (12 atoms, 75 k-points, 144-point k-mesh for the field's response in a reduced basis): 73 s on 16 vCPUs (AMD EPYC)."]}}